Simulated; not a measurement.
{"formula": "Li2ZrF6", "space_group": "P-31m", "property": "infrared spectrum", "method": {"name": "r²SCAN, from the harmonic vibrations at Γ and the Born charges", "program": "dft", "known_error": "In our tests of r²SCAN on 200 measured infrared and Raman lines of 41 crystals, half of the frequencies were within 1.6% and nine in ten within 7%, soft ones worst, but no intensity was compared with a measurement."}, "notes": ["By symmetry, the optical modes are 2A1g + 4Eg, seen in Raman spectra alone; 3A2u + 4Eu, seen in infrared spectra alone; and A1u + 2A2g, seen in neither.", "Only a few kinds of bond are examined in naming a mode's motion, so it may also stretch others.", "The lines are at their harmonic, transverse frequencies. Stability away from Γ wasn't calculated. Intensities are areas, averaged over directions and for a mole of the formula as it's written. A relative one has the largest as 100, and is null where symmetry forbids the line. Brackets give the direction of the field that is absorbed. Only the main shares of the kinetic energy are given.", "The remaining notes are on the crystal's structure and ground state.", "The gap of a halide in r²SCAN is typically 25 to 35% too narrow, by our tests."], "values": {"infrared_active_lines": 7, "strongest_line_cm-1": 320, "its_intensity_km_per_mol": 1093, "total_intensity_km_per_mol": 3381, "highest_polar_longitudinal_frequency_cm-1": 634, "lines": [{"frequency_cm-1": 165, "symmetry": "A2u (∥ c)", "relative_intensity": 22, "raman_active": false, "kinetic_energy": "F 69%, Zr 29%"}, {"frequency_cm-1": 169, "symmetry": "Eg", "relative_intensity": null, "raman_active": true, "kinetic_energy": "F 100%"}, {"frequency_cm-1": 175, "symmetry": "Eu (⊥ c)", "relative_intensity": 23, "raman_active": false, "kinetic_energy": "F 76%, Zr 24%"}, {"frequency_cm-1": 209, "symmetry": "A2g", "relative_intensity": null, "raman_active": false, "kinetic_energy": "F 89%"}, {"frequency_cm-1": 240, "symmetry": "Eu (⊥ c)", "relative_intensity": 4, "raman_active": false, "kinetic_energy": "F 92%"}, {"frequency_cm-1": 249, "symmetry": "Eg", "relative_intensity": null, "raman_active": true, "kinetic_energy": "F 100%"}, {"frequency_cm-1": 270, "symmetry": "A1u", "relative_intensity": null, "raman_active": false, "kinetic_energy": "F 100%"}, {"frequency_cm-1": 285, "symmetry": "A2g", "relative_intensity": null, "raman_active": false, "kinetic_energy": "Li 89%", "motion": "stretches Li–F"}, {"frequency_cm-1": 298, "symmetry": "A1g", "relative_intensity": null, "raman_active": true, "kinetic_energy": "F 100%"}, {"frequency_cm-1": 320, "symmetry": "Eu (⊥ c)", "relative_intensity": 100, "raman_active": false, "kinetic_energy": "Li 91%", "motion": "stretches Li–F"}, {"frequency_cm-1": 342, "symmetry": "A2u (∥ c)", "relative_intensity": 72, "raman_active": false, "kinetic_energy": "Li 75%, F 25%", "motion": "stretches Li–F"}, {"frequency_cm-1": 390, "symmetry": "Eg", "relative_intensity": null, "raman_active": true, "kinetic_energy": "Li 88%", "motion": "stretches Li–F"}, {"frequency_cm-1": 450, "symmetry": "Eu (⊥ c)", "relative_intensity": 73, "raman_active": false, "kinetic_energy": "F 72%, Zr 26%", "motion": "stretches Zr–F"}, {"frequency_cm-1": 482, "symmetry": "Eg", "relative_intensity": null, "raman_active": true, "kinetic_energy": "F 89%", "motion": "stretches Zr–F"}, {"frequency_cm-1": 494, "symmetry": "A2u (∥ c)", "relative_intensity": 15, "raman_active": false, "kinetic_energy": "F 54%, Zr 29%, Li 17%", "motion": "stretches Zr–F"}, {"frequency_cm-1": 579, "symmetry": "A1g", "relative_intensity": null, "raman_active": true, "kinetic_energy": "F 100%", "motion": "stretches Zr–F"}]}, "structure": {"cell": {"a": 4.951, "c": 4.642}, "sites": [["Li", "2c", "1/3", "2/3", 0], ["Zr", "1b", 0, 0, 0.5], ["F", "6k", 0.3304, 0, 0.2431]], "relaxed_in": "r²SCAN", "starting_structure": "a measured one from the Crystallography Open Database"}, "ground_state": {"method": "r²SCAN", "program": "dft", "energy_above_hull_meV_per_atom": 0, "magnetic_order": "none"}, "notes_on_the_results": {"notes": ["The Born charges, as means over directions and each element's atoms, are 1.19 for Li, 4.57 for Zr and −1.16 for F. A line's dipole needn't follow from the mean Born charges, since their principal values run from −1.94 to −0.75 for F."]}, "run_times": {"this_property": ["r²SCAN DFPT Γ-point phonons, permittivity and Born charges with their ground state (9 atoms, 5×5×5 k-mesh, further k-points of its own for the field's response): 10 s on 16 vCPUs (AMD EPYC)."]}}